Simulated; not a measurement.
{"formula": "SrCaZnSb2", "space_group": "Cmc2_1", "property": "infrared spectrum", "method": {"name": "r²SCAN+rVV10, from the harmonic vibrations at Γ and the Born charges, with the response to a field in r²SCAN", "program": "dft", "known_error": "In our tests of r²SCAN on 200 measured infrared and Raman lines of 41 crystals, half of the frequencies were within 1.6% and nine in ten within 7%, soft ones worst, but no intensity was compared with a measurement."}, "notes": ["By symmetry, the optical modes are 5A2, seen in Raman spectra alone; and 9A1 + 4B1 + 9B2, seen in both Raman and infrared spectra.", "Only a few kinds of bond are examined in naming a mode's motion, so it may also stretch others.", "The lines are at their harmonic, transverse frequencies. Stability away from Γ wasn't calculated. Intensities are areas, averaged over directions and for a mole of the formula as it's written. A relative one has the largest as 100, and is null where symmetry forbids the line. Brackets give the direction of the field that is absorbed. Only the main shares of the kinetic energy are given.", "The values leave out spin–orbit coupling.", "The remaining notes are on the crystal's structure and ground state.", "With spin–orbit coupling a gap in r²SCAN+rVV10 is usually too narrow, so it needn't be nearer the real one than the gap without."], "caution": "The crystal's structure or ground state is in some doubt; see the notes after the results.", "values": {"infrared_active_lines": 22, "strongest_line_cm-1": 163, "its_intensity_km_per_mol": 278, "total_intensity_km_per_mol": 1119, "highest_polar_longitudinal_frequency_cm-1": 243, "lines": [{"frequency_cm-1": 55, "symmetry": "A1 (∥ c)", "relative_intensity": 9, "raman_active": true, "kinetic_energy": "Sr 67%, Zn 17%"}, {"frequency_cm-1": 64, "symmetry": "A1 (∥ c)", "relative_intensity": 6, "raman_active": true, "kinetic_energy": "Sb 49%, Zn 26%, Sr 25%"}, {"frequency_cm-1": 65, "symmetry": "A2", "relative_intensity": null, "raman_active": true, "kinetic_energy": "Sb 53%, Sr 26%, Zn 21%"}, {"frequency_cm-1": 66, "symmetry": "B2 (∥ b)", "relative_intensity": 2, "raman_active": true, "kinetic_energy": "Sb 69%, Sr 22%"}, {"frequency_cm-1": 78, "symmetry": "A1 (∥ c)", "relative_intensity": 7, "raman_active": true, "kinetic_energy": "Sb 73%"}, {"frequency_cm-1": 83, "symmetry": "B2 (∥ b)", "relative_intensity": 0, "raman_active": true, "kinetic_energy": "Sr 58%, Zn 26%, Sb 16%"}, {"frequency_cm-1": 91, "symmetry": "B1 (∥ a)", "relative_intensity": 0, "raman_active": true, "kinetic_energy": "Sb 79%"}, {"frequency_cm-1": 95, "symmetry": "A2", "relative_intensity": null, "raman_active": true, "kinetic_energy": "Sr 45%, Sb 38%, Zn 16%"}, {"frequency_cm-1": 97, "symmetry": "B2 (∥ b)", "relative_intensity": 0, "raman_active": true, "kinetic_energy": "Zn 47%, Sb 30%, Sr 19%"}, {"frequency_cm-1": 102, "symmetry": "B1 (∥ a)", "relative_intensity": 5, "raman_active": true, "kinetic_energy": "Sr 71%, Zn 20%"}, {"frequency_cm-1": 105, "symmetry": "A1 (∥ c)", "relative_intensity": 6, "raman_active": true, "kinetic_energy": "Zn 42%, Sb 36%", "motion": "stretches Zn–Sb"}, {"frequency_cm-1": 118, "symmetry": "A1 (∥ c)", "relative_intensity": 8, "raman_active": true, "kinetic_energy": "Sb 64%, Sr 23%"}, {"frequency_cm-1": 120, "symmetry": "B2 (∥ b)", "relative_intensity": 10, "raman_active": true, "kinetic_energy": "Sb 87%"}, {"frequency_cm-1": 128, "symmetry": "A2", "relative_intensity": null, "raman_active": true, "kinetic_energy": "Sb 71%, Sr 26%"}, {"frequency_cm-1": 132, "symmetry": "B2 (∥ b)", "relative_intensity": 47, "raman_active": true, "kinetic_energy": "Sr 54%, Sb 30%"}, {"frequency_cm-1": 133, "symmetry": "A1 (∥ c)", "relative_intensity": 14, "raman_active": true, "kinetic_energy": "Sb 43%, Zn 24%, Sr 17%", "motion": "stretches Zn–Sb"}, {"frequency_cm-1": 135, "symmetry": "B2 (∥ b)", "relative_intensity": 28, "raman_active": true, "kinetic_energy": "Sb 72%"}, {"frequency_cm-1": 140, "symmetry": "A1 (∥ c)", "relative_intensity": 20, "raman_active": true, "kinetic_energy": "Sr 33%, Zn 27%, Sb 24%"}, {"frequency_cm-1": 157, "symmetry": "B2 (∥ b)", "relative_intensity": 24, "raman_active": true, "kinetic_energy": "Zn 71%, Sb 28%", "motion": "stretches Zn–Sb"}, {"frequency_cm-1": 159, "symmetry": "A2", "relative_intensity": null, "raman_active": true, "kinetic_energy": "Zn 40%, Sb 32%, Ca 26%", "motion": "stretches Zn–Sb"}, {"frequency_cm-1": 163, "symmetry": "B1 (∥ a)", "relative_intensity": 100, "raman_active": true, "kinetic_energy": "Zn 53%, Sb 40%", "motion": "stretches Zn–Sb"}, {"frequency_cm-1": 178, "symmetry": "A1 (∥ c)", "relative_intensity": 21, "raman_active": true, "kinetic_energy": "Ca 53%, Zn 25%, Sb 22%"}, {"frequency_cm-1": 184, "symmetry": "A2", "relative_intensity": null, "raman_active": true, "kinetic_energy": "Ca 73%, Zn 20%"}, {"frequency_cm-1": 186, "symmetry": "B2 (∥ b)", "relative_intensity": 18, "raman_active": true, "kinetic_energy": "Ca 85%"}, {"frequency_cm-1": 189, "symmetry": "A1 (∥ c)", "relative_intensity": 27, "raman_active": true, "kinetic_energy": "Ca 72%, Sb 20%"}, {"frequency_cm-1": 204, "symmetry": "B1 (∥ a)", "relative_intensity": 50, "raman_active": true, "kinetic_energy": "Ca 74%, Sb 20%"}, {"frequency_cm-1": 243, "symmetry": "B2 (∥ b)", "relative_intensity": 0, "raman_active": true, "kinetic_energy": "Ca 94%"}]}, "structure": {"cell": {"a": 4.585, "b": 17.621, "c": 7.234}, "sites": [["Sr", "4a", 0, 0.202, 0], ["Ca", "4a", 0, 0.0168, 0.282], ["Zn", "4a", 0, 0.41, 0.1233], ["Sb", "4a", 0, 0.1629, 0.5261], ["Sb", "4a", 0, 0.4365, 0.5027]], "relaxed_in": "r²SCAN+rVV10", "starting_structure": "a calculated one from the Open Quantum Materials Database"}, "ground_state": {"method": "r²SCAN+rVV10", "program": "dft", "energy_above_hull_meV_per_atom": 0, "magnetic_order": "none"}, "notes_on_the_results": {"notes": ["The Born charges, as means over directions and each element's atoms, are 2.59 for Sr, 1.95 for Ca, 1.64 for Zn and −3.09 for Sb. A line's dipole needn't follow from the mean Born charges, since their principal values run from 1.99 to 3.52 for Sr, from 1.36 to 2.37 for Ca and from 1.30 to 2.00 for Zn.", "The remaining notes are on the crystal's structure and ground state.", "In r²SCAN+rVV10, a gap as narrow as this crystal's is often half the real one, or less."]}, "run_times": {"this_property": ["r²SCAN+rVV10 finite-difference Γ-point phonons with their ground state (10 atoms, 160 k-points): 2.6 min on 16 vCPUs (AMD EPYC).", "r²SCAN DFPT permittivity and Born charges with their ground state (10 atoms, 160 k-points, 630-point k-mesh for the density and further k-points of its own for the field's response): 1.7 min on 16 vCPUs (AMD EPYC).", "Together these used 69 vCPU-minutes."]}}